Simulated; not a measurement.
{"formula": "ScPt2In2", "space_group": "Pmmn", "property": "Bader charges", "method": {"name": "r²SCAN, with Bader's analysis of the density", "program": "our DFT code", "known_error": "In our tests on over 100 crystals, our DFT code's and VASP's mean charges of an element differed by 0.01 e in the median, and by about 0.3 e at most, in perchlorates, where our DFT code's match a calculation with all the electrons."}, "notes": ["Sites are numbered by element in the order of the structure's list, and are given only where an element's atoms differ by 0.05 e or more.", "A Bader charge is not an oxidation state: in a salt it's usually smaller, and in an alloy it also counts how the atoms share the space.", "Our own script averages the atoms' charges, and gives any maximum of the density on a bond between two like atoms of a non-metal or metalloid to those atoms.", "Electrons between the atoms, as in an electride, count as an atom's unless the density has a maximum there.", "The values leave out spin–orbit coupling."], "structure": {"origin_choice": 2, "cell": {"a": 4.532, "b": 4.554, "c": 9.768}, "sites": [["Sc", "2a", 0.25, 0.25, 0.171], ["Pt", "2b", 0.25, 0.75, 0.3333], ["Pt", "2b", 0.25, 0.75, 0.9888], ["In", "2a", 0.25, 0.25, 0.4997], ["In", "2a", 0.25, 0.25, 0.8243]], "relaxed_in": "r²SCAN", "starting_structure": "a calculated one from the Alexandria database"}, "values": {"mean_charges_e": {"Sc": 1.68, "Pt": -1.42, "In": 0.58}, "charges_of_unlike_sites_e": {"Pt1": -1.54, "Pt2": -1.3}, "mean_basin_volumes_Å3": {"Sc": 10.8, "Pt": 25.4, "In": 19.6}}, "ground_state": {"method": "r²SCAN", "program": "our DFT code", "energy_above_hull_meV_per_atom": 10, "magnetic_order": "none"}, "run_times": {"this_property": ["Our DFT code, r²SCAN single point with Bader charges (10 atoms, 448 k-points): 30 s on 4 vCPUs (AMD EPYC)."]}}